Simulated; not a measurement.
{"formula": "Ca5GeSe6", "space_group": "C2/m", "property": "surface energy and band edges", "of": {"face": "(1 3 1)", "termination": "Ca5GeSe6, with Ca5GeSe6 at 2.94 Å beneath it as cut"}, "method": {"name": "r²SCAN+rVV10 on a slab, with HSE06 for the band edges that are marked so", "program": "dft", "known_error": "In our tests on ten faces, ionisation energies were on average 0.4 eV off in HSE06 and 0.8 in r²SCAN, and up to 1.1 and 1.7 too low (MgO), and seven faces' affinities 0.3 and 0.4 eV off on average, and up to 0.9 and 1.2; the surface energy is untested."}, "notes": ["The cut breaks 9.7 Ca–Se (2.93 to 2.98 Å) and 1.9 Ge–Se (2.89 Å) bonds per nm², for the two new faces together.", "The slab is bare and stoichiometric. A learned potential (PET-OMat) chose its cut and starting positions, from which r²SCAN+rVV10 relaxed it, with its middle held. A reconstruction may have been missed.", "The remaining notes are on the crystal's structure and ground state.", "The gap in r²SCAN+rVV10 is typically 20 to 30% too narrow, by our tests."], "structure": {"cell": {"a": 7.191, "b": 12.453, "c": 7.19, "beta": 109.47}, "sites": [["Ca", "2a", 0, 0, 0], ["Ca", "4g", 0, 0.3338, 0], ["Ca", "4h", 0, 0.1667, 0.5], ["Ge", "2d", 0, 0.5, 0.5], ["Se", "4i", 0.2543, 0, 0.7459], ["Se", "8j", 0.2461, 0.3361, 0.7469]], "relaxed_in": "r²SCAN+rVV10", "starting_structure": "a calculated one from the Alexandria database", "slab": {"atoms": 72, "thickness_A": 17.6, "surface_cell": {"a": 9.28, "b": 11.74, "gamma": 71.6}}}, "values": {"surface_energy_J_per_m2": 0.52, "ionisation_energy_eV": 4.85, "electron_affinity_eV": 2.37, "ionisation_energy_hse06_eV": 5.03, "electron_affinity_hse06_eV": 2.11, "gap_at_face_eV": 2.48, "tensile_surface_stress_averaged_over_directions_N_per_m": 0.8, "outer_atoms_move_out_from_slab_middle_A": {"Se": 0.02, "Ca": -0.07, "Ge": -0.2}}, "ground_state": {"method": "r²SCAN+rVV10", "program": "dft", "energy_above_hull_meV_per_atom": 40, "magnetic_order": "none"}, "run_times": {"this_property": ["The learned potential PET-OMat, first guess at the structure, which DFT may not use (12 atoms): 7 s on 4 vCPUs (AMD EPYC).", "The learned potential PET-OMat, screening and relaxations of candidate slabs, 3 runs (at most 128 atoms): from 30 s (1 face) to 5.8 min (17 faces) on 16 vCPUs, summing to 7.2 min.", "r²SCAN+rVV10 relaxation in a fixed cell, 6 runs (cell with vacuum): from 21 s (36 atoms, 6 k-points, 5 steps) to 1.8 min (72 atoms, 4 k-points, 6 steps) on 16 vCPUs (Intel Xeon), summing to 7.2 min.", "r²SCAN+rVV10 single point, 8 runs (cell with vacuum): from 13 s (36 atoms, 4 k-points) to 73 s (72 atoms, 6 k-points) on 16 vCPUs (Intel Xeon), summing to 5.4 min.", "r²SCAN+rVV10 single point, 4 runs: from 15 s (12 atoms, 42 k-points) to 40 s (48 atoms, 2 k-points, cell with vacuum) on 4 vCPUs (Intel Xeon), summing to 1.7 min.", "r²SCAN+rVV10 single point with band energies, 3 runs (6 k-points, cell with vacuum): from 1.8 min (60 atoms, bands at 17 k-points) to 3.9 min (72 atoms, bands at 14 k-points) on 16 vCPUs (Intel Xeon), summing to 9.2 min.", "r²SCAN+rVV10 single point with band energies, 2 runs (12 atoms, bands at 1 k-point): 13 s (3×3×3 k-mesh) and 17 s (36 k-points) on 4 vCPUs (Intel Xeon).", "HSE06 single point with band energies (12 atoms, 36 k-points, bands at 3 k-points): 33 s on 16 vCPUs (Intel Xeon).", "HSE06 single point, 3 runs (cell with vacuum): from 2.2 min (36 atoms, 4 k-points) to 3.7 min (48 atoms, 4 k-points) on 16 vCPUs (Intel Xeon), summing to 8.3 min.", "Together these used 10 vCPU-hours.", "These runs were for 3 cuts of its faces together."]}}